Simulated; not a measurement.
{"formula": "TlDyTe2", "space_group": "R-3m", "property": "infrared spectrum", "method": {"name": "r²SCAN+rVV10, from the harmonic vibrations at Γ and the Born charges, with the response to a field in r²SCAN", "program": "our DFT code", "known_error": "In our tests of r²SCAN on 200 measured infrared and Raman lines of 41 crystals, half of the frequencies were within 1.6% and nine in ten within 7%, soft ones worst, but no intensity was compared with a measurement; none of those tests used our PAW files with 4f in the core."}, "notes": ["By symmetry, the optical modes are A1g + Eg, seen in Raman spectra alone; and 2A2u + 2Eu, seen in infrared spectra alone.", "Only a few kinds of bond are examined in naming a mode's motion, so it may also stretch others.", "The lines are at their harmonic, transverse frequencies. Stability away from Γ wasn't calculated. Intensities are areas, averaged over directions and for a mole of the formula as it's written. A relative one has the largest as 100, and is null where symmetry forbids the line. Brackets give the direction of the field that is absorbed. Only the main shares of the kinetic energy are given.", "The values leave out spin–orbit coupling.", "The remaining notes are on the crystal's structure and ground state.", "Dy is calculated as trivalent, with its 4f electrons held in the core, so their moment and levels are left out. Its PAW file is pslibrary's, regenerated with an added f projector that was set by agreement with VASP.", "Without spin–orbit coupling, a narrow gap in r²SCAN+rVV10 of a compound of Sb, Te, Hg or Tl can be too wide as well as too narrow.", "With spin–orbit coupling a gap in r²SCAN+rVV10 is usually too narrow, so it needn't be nearer the real one than the gap without.", "The ground state's values with spin–orbit coupling are our DFT code's without it, plus the changes that VASP finds in r²SCAN, since our DFT code can't add it with our PAW files that hold 4f electrons in the core."], "caution": "The crystal's structure or ground state is in some doubt; see the notes after the results.", "values": {"infrared_active_lines": 4, "strongest_line_cm-1": 106, "its_intensity_km_per_mol": 511, "total_intensity_km_per_mol": 760, "highest_polar_longitudinal_frequency_cm-1": 161, "lines": [{"frequency_cm-1": 44, "symmetry": "Eu (⊥ c)", "relative_intensity": 4, "raman_active": false, "kinetic_energy": "Tl 67%, Dy 18%, Te 15%"}, {"frequency_cm-1": 63, "symmetry": "A2u (∥ c)", "relative_intensity": 22, "raman_active": false, "kinetic_energy": "Tl 65%, Te 30%"}, {"frequency_cm-1": 97, "symmetry": "Eg", "relative_intensity": null, "raman_active": true, "kinetic_energy": "Te 100%"}, {"frequency_cm-1": 106, "symmetry": "Eu (⊥ c)", "relative_intensity": 100, "raman_active": false, "kinetic_energy": "Dy 56%, Te 44%", "motion": "stretches Dy–Te"}, {"frequency_cm-1": 120, "symmetry": "A1g", "relative_intensity": null, "raman_active": true, "kinetic_energy": "Te 100%"}, {"frequency_cm-1": 142, "symmetry": "A2u (∥ c)", "relative_intensity": 22, "raman_active": false, "kinetic_energy": "Dy 69%, Te 29%", "motion": "stretches Dy–Te"}]}, "structure": {"cell": {"a": 4.399, "c": 24.271}, "sites": [["Tl", "3a", 0, 0, 0], ["Dy", "3b", 0, 0, 0.5], ["Te", "6c", 0, 0, 0.2384]], "relaxed_in": "r²SCAN+rVV10", "starting_structure": "a calculated one from the Materials Project"}, "ground_state": {"method": "r²SCAN+rVV10", "program": "our DFT code", "energy_above_hull_meV_per_atom": 0, "magnetic_order_without_4f_moments": "none"}, "notes_on_the_results": {"notes": ["The Born charges, as means over directions and each element's atoms, are 2.26 for Tl, 3.76 for Dy and −3.01 for Te. A line's dipole needn't follow from the mean Born charges, since their principal values run from 1.76 to 3.26 for Tl and from 2.67 to 4.30 for Dy.", "The remaining notes are on the crystal's structure and ground state.", "The ground state's band edges weren't searched for again with spin–orbit coupling, so its gap with that may be too wide."]}, "run_times": {"this_property": ["Our DFT code, r²SCAN+rVV10 finite-difference Γ-point phonons with their ground state (4 atoms, 108 k-points): 51 s on 16 vCPUs (AMD EPYC).", "Our DFT code, r²SCAN DFPT permittivity and Born charges with their ground state (4 atoms, 108 k-points, 864-point k-mesh for the field's response in a reduced basis, 1,176-point k-mesh for the sum of the electric susceptibility): 4.0 min on 4 vCPUs (AMD EPYC).", "Together these used 30 vCPU-minutes."]}}